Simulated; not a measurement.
{"formula": "AgSeF5", "space_group": "Cc", "property": "band gap", "method": {"name": "HSE06, without phonons or spin–orbit coupling, but for the values that name the coupling", "program": "dft", "known_error": "In our tests on ten ionic halides to which it gave 4 to 6 eV, HSE06 was 1.1 to 2.6 eV narrower than the measured band gap."}, "notes": ["The change that spin–orbit coupling makes to the gap is from HSE06 made self-consistent with it.", "Coordinates of k are in the reciprocal axes of the conventional cell."], "caution": "The crystal's structure or ground state is in some doubt; see the notes after the results.", "values": {"band_gap_eV": 5.51, "gap_type": "direct", "valence_top_at": "zone-boundary point k = (0.5, 0.5, 0)", "conduction_bottom_at": "zone-boundary point k = (0.5, 0.5, 0)", "least_direct_gap_eV": 5.51, "band_gap_with_spin_orbit_eV": 5.42, "least_direct_gap_with_spin_orbit_eV": 5.42}, "structure": {"cell": {"a": 7.794, "b": 6.174, "c": 8.667, "beta": 104.75}, "sites": [["Ag", "4a", 0, 0.0406, 0], ["Se", "4a", 0.0019, 0.4643, 0.7516], ["F", "4a", 0.1029, 0.4163, 0.5998], ["F", "4a", 0.0905, 0.2582, 0.2556], ["F", "4a", 0.2174, 0.3666, 0.8802], ["F", "4a", 0.3134, -0.05, 0.082], ["F", "4a", 0.4385, 0.3338, 0.222]], "relaxed_in": "r²SCAN", "starting_structure": "a calculated one from the Alexandria database"}, "ground_state": {"method": "r²SCAN", "program": "dft", "energy_above_hull_meV_per_atom": 9, "band_gap_eV": 4.03, "magnetic_order": "none"}, "notes_on_the_results": {"notes": ["The remaining notes are on the crystal's structure and ground state.", "The crystal's relaxation moved far from the starting structure.", "The crystal lies 9 meV per atom above another structure of this formula, one built by analogy with a form of TlTeF₅, in space group Pnma."]}, "run_times": {"this_property": ["HSE06 single point with band energies (14 atoms, 30 k-points, bands at 4 k-points): 25 s on 16 vCPUs (AMD EPYC).", "r²SCAN+SOC single point with band energies (14 atoms, 30 k-points, with a search for the band edges over many further k-points): 20 s on 16 vCPUs (AMD EPYC).", "HSE06+SOC single point with band energies (14 atoms, 30 k-points, bands at 3 k-points): 3.5 min on 16 vCPUs (AMD EPYC).", "Together these used 69 vCPU-minutes."]}}